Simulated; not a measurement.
{"formula": "Pt2Zn3In2", "space_group": "P6_3/mmc", "property": "optical response and colour of a metal", "method": {"name": "r²SCAN", "program": "dft", "known_error": "In our tests on 21 metals, its reflectance near 633 nm missed the measured one by 4 percentage points in the median, but by 19 to 28 in copper, TiN and AuAl₂, and in an earlier test by 38 in VN."}, "notes": ["The spectrum is that of independent particles, without local fields or spin–orbit coupling. The free electrons' damping isn't calculated, but taken as 0.1 eV. The transitions between bands are smeared by 0.1 eV, and their lifetimes, which would smooth peaks and dips, are left out.", "A reflectance is a flat surface's at normal incidence, and the colour is that of its mirror reflection in daylight. They and ε are means over polarisations. The film is free-standing and has that mean ε, and the sunlight is AM1.5G. The sphere is far smaller than the wavelength, and a value for a range is a mean over photon energy. The dip is the lowest clear local minimum from 390 to 750 nm, and its place is only rough.", "The lowest plasmon is taken as the first energy at which ε₁ rises through zero with an ε₂ under 2, or under 5 if that zero is sharp. The strongest peak of energy loss can lie far higher. Over 8 eV ε₁ often grazes zero, so the plasmon can be many eV wide, and another zero could have counted. Its energy hasn't been tested against measurement."], "structure": {"cell": {"a": 4.345, "c": 15.51}, "sites": [["Pt", "2a", 0, 0, 0], ["Pt", "2c", "1/3", "2/3", 0.25], ["Zn", "2d", "1/3", "2/3", 0.75], ["Zn", "4e", 0, 0, 0.1683], ["In", "4f", "1/3", "2/3", 0.072]], "relaxed_in": "r²SCAN", "starting_structure": "a calculated one, made by putting other elements into a structure from the Materials Project or the Crystallography Open Database and relaxing it with the learned potential PET-OMat"}, "values": {"unscreened_plasma_energy_of_free_electrons_eV": 6.25, "least_unscreened_plasma_energy_over_polarisations_eV": 5.68, "polarisation_of_plasmon_and_onset": "across c", "lowest_plasmon_eV": 13.27, "interband_onset_eV": null, "reflectance_percent": {"450 nm": 38, "550 nm": 65, "633 nm": 73, "650 nm": 76}, "permittivity_at_633_nm": {"ε1": -11, "ε2": 8.5}, "dip_in_reflectance": {"wavelength_nm": 430, "reflectance_percent": 38}, "interband_ε2": {"0.5 eV": 73, "0.75 eV": 56, "1 eV": 40, "1.25 eV": 25, "1.5 eV": 19, "2 eV": 8.3, "3 eV": 9.5, "5 eV": 5.2}, "plasmonic_quality_−ε1/ε2_at_633_nm": 1.3, "colour_CIELAB": {"L*": 84, "a*": 1, "b*": 25, "C*": 25}, "sunlight_absorbed_by_an_opaque_piece_percent": 28, "daylight_through_a_10_nm_film_percent": 45, "width_of_hyperbolic_range_eV": 0.0, "absorption_of_a_small_sphere_in_water_um2_per_um3": {"400 to 700 nm": 27, "700 to 1350 nm": 2.6}, "mean_interband_ε2_from_800_to_2500_nm": 40}, "ground_state": {"method": "r²SCAN", "program": "dft", "energy_above_hull_meV_per_atom": 21, "magnetic_order": "none"}, "notes_on_the_results": {"notes": ["The free electrons' plasma energy is 6.25 eV (6.5 across c and 5.7 along c). The plasmon is given for light polarised across c, where the crystal conducts best. That polarisation's ε₁ first rises through zero at 2.82 eV, but with an ε₂ of 8.5 that is too damped to count as a plasmon. The lowest zero that is sharp, or has little loss, is the plasmon at 13.27 eV.", "Up to 8 eV, the mean ε₂ of the transitions between bands has local peaks of 12 at 3.5 eV and 4.9 at 7.2 eV. For light polarised across c, the ε₂ of the transitions between bands is already over 1 at 0.3 eV, the lowest energy that is looked at, so no onset is given. A clear window, in which it stays under 1 just above the plasmon, is looked for only where the plasmon lies under 5 eV.", "At 633 nm, depending on the polarisation, it reflects 74% across c and 70% along c, a contrast of 4 points.", "Between 0.5 and 5 eV, a small sphere of it in water absorbs with its most prominent peak at 2.47 eV, where its cross-section for each volume is 41 μm² per μm³ and ε is −3.1 + 6.0i for the polarisation that absorbs most. By 5 eV that cross-section has risen further, to 102. The sphere's plasmon needs ε₁ near −3.5 and a small ε₂.", "From 3.22 eV to 3.54 eV, ε₁ is negative for one polarisation and positive for another, and that is the widest of several such stretches. But to count as hyperbolic it has to be larger in size than ε₂ in both, and no such range is 0.05 eV wide. Within that stretch it comes nearest at 3.44 eV, where ε is −2.0 + 12i across c and 1.7 + 12i along c."]}, "run_times": {"this_property": ["r²SCAN single point with independent-particle optics (14 atoms, 300 k-points, 197 bands, k·p interpolation between the k-points): 1.9 min on 4 vCPUs (AMD EPYC)."]}}